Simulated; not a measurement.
{"fragment": "Al(CH3)2Cl", "formula": "AlC2H6Cl", "covered_by": "(MeCp)*, 5 in the cell, or 2.5 a nm²", "abbreviations": {"MeCp": "methylcyclopentadienyl, C6H7"}, "face": "Al₃Sc(111)", "about": "Part of a network of reactions for the thermal atomic layer deposition of Al3Sc on itself. The slab was cut from the crystal at rev-vdW-DF2's lattice (a = 4.094 Å), and is 7.3 Å thick, with its lowest 50% of atoms held and Al and Sc outermost. In rev-vdW-DF2 it had the lowest surface energy of 9 endings of 5 low-index faces that aren't polar, each in its smallest cell, at chemical potentials midway between those of the film's equilibria with its two neighbouring solids. In rev-vdW-DF2's tests of this slab with Cl, CO and an adatom, a finer k-mesh than the energies' moved an energy of adsorption by up to 0.03 eV (2.3%), a wider cell (where the site was the same) by 0.04 eV (2.8%), and more held layers by 0.11 eV (7.6%), where the percentages are of those energies' mean size.", "method": "Plane-wave PAW DFT in our DFT code. rev-vdW-DF2 made the structures and vibrations, from starts that learned potentials proposed, and r²SCAN+rVV10, optB88-vdW and RPBE are single points on those structures. optB88-vdW is close kin to rev-vdW-DF2, so their agreement shows little. RPBE has no dispersion, so it binds large fragments too weakly, to the slab and to each other. A star marks what is adsorbed. Energies are electronic, with no zero-point energy unless they say so. PET-MAD ran with D3 dispersion. The slab is Al84Sc28, with its lowest 56 atoms held, in a cell of 2.03 nm² by 27.5 Å, with a dipole correction. Its k-mesh is 2×2 shifted for structures and 2×2 shifted for energies, which are extrapolated from a Gaussian smearing of 0.2 eV. Each energy had a search for lower electronic states. rev-vdW-DF2's also tested for a magnet, and the other methods have spin only where it found one. In a bond or a structure the slab's atoms are marked (s) and the layer's (l), and z is from the slab's highest atom under the layer alone. Atoms count as bonded within 1.22 times the sum of their covalent radii plus 0.1 Å, and hollows of different stacking aren't told apart. Wavenumbers are with the slab held still, so by the reduced mass the stretch of a bond to one of its atoms is too low, by up to about half where that atom is much the lighter. The layer is held still too, so the stretch of a heavy atom's bond to one of its light atoms can be several times too low. The layer's copies are spectators, and whatever the equation names is added to them. Every structure has that same count, which stay whole on the slab but are arranged anew, and its energy is taken against the layer alone, as its own search arranged it, which needn't be the lowest way. What is added can squeeze the spectators into the rest of a small cell, which can cost more than on a wide face at this coverage. Only a metal atom that is added, bare or in a complex, may bond to spectators, and not if one of its ligands is their like. Any other bond to one counts as another species, and so as another step. Whether such a layer would form, or last at a process's temperature, isn't tested here.", "the_layer_alone_in_rev-vdW-DF2": {"copies_by_their_bonds": {"C to 1 Sc (×5)": 5}, "it_rebuilds_the_face": "It moves atoms of the slab by up to about 1.3 Å."}, "known_errors": ["Against 9 binding energies of H, O and small molecules on Ru, Rh and Ir, derived from measurements, the mean absolute error was 0.33 eV (29% of the mean size) in rev-vdW-DF2, 0.49 (43%) in r²SCAN+rVV10, 0.33 (29%) in optB88-vdW and 0.29 (25%) in RPBE. In rev-vdW-DF2, all of them were too strong. RPBE's error is mostly that of NH₃ and two alkanes, which it binds too weakly or not at all. In rev-vdW-DF2, 7 differences between them of over 0.2 eV (0.61 on average) were 25% off, and 100% had the right sign. So rev-vdW-DF2 missed our pass mark (0.2 eV and 25%, with differences under 50% off and 85% right in sign). Trends between faces are barely tested. No measured case had a halogen, a precursor or a large ligand, or was on Mo or a compound.", "In all 26 whole reactions that were checked against tabulated enthalpies (of metal halides, carbonyls and RuO₄), all four methods put the way from the gaseous precursor to the film too far uphill, by a mean 1.6 to 1.9 eV a molecule (47% to 57% of the mean size). Their spread doesn't show this error, and how it's shared among the steps is unknown.", "That check is of clean faces. Among spectators only two values were checked, water's binding among O on Ru and CO's barrier to burning among O on Rh (with 0.44 of a layer, against the measured 0.5), and the mean absolute error was 0.18 eV (20% of the mean size) in rev-vdW-DF2, 0.33 (37%) in r²SCAN+rVV10, 0.18 (21%) in optB88-vdW and 0.27 (30%) in RPBE. These are too few for a pass.", "A lower arrangement may exist. A fragment that is no step's reactant has seldom had such a start.", "Of 161 random states and tops on covered faces, a search twice as long from another seed found one lower by over 0.1 eV for 29 (18%), by 1.12 eV at most, and only a higher one for 25. It found one for 1 of the 2 that had none.", "In 14 random cases with no spin in the narrower cells, VASP's r²SCAN+rVV10 gave the saddles' heights over their two ends within 0.008 eV of this program's on average (1.0% of their mean size), and 0.04 eV at worst."], "search": "The learned potential PET-MAD relaxed 112 starts, and then 128 changes to the lowest. The starts brought the free molecule down onto the layer or into a hole in it, or took its poses from the clean face, so a lower form may lie behind a barrier. Some were set aside, as it broke up (2 starts). Another learned potential relaxed the lowest again. DFT relaxed 5 of the proposed structures.", "reaction": "Al(CH3)2Cl(g) → Al(CH3)2Cl*", "its_energy_eV": {"covered": {"rev-vdW-DF2": -0.92, "r²SCAN+rVV10": -1.05, "optB88-vdW": -1.0, "RPBE": 0.68, "range": "1.73 eV, 190% of their mean size (0.13 eV without RPBE)", "signs": "differ, but only by RPBE's"}, "clean": {"rev-vdW-DF2": -1.43, "r²SCAN+rVV10": -1.5, "optB88-vdW": -1.48, "RPBE": -0.59}}, "rise_from_the_clean_face_eV": {"rev-vdW-DF2": 0.51, "r²SCAN+rVV10": 0.45, "optB88-vdW": 0.48, "RPBE": 1.27, "range": "0.82 eV, 121% of their mean size (0.06 eV without RPBE)", "signs": "agree"}, "entrance": "PET-MAD pressed the molecule through the layer onto the slab and lifted it off in several ways, and DFT relaxed only the highest point of the lowest one or two, with the height of its centre held and springs that keep its bonds from stretching far, which can raise it. A point whose layer then moved by over 0.8 Å is passed over, so the easiest way in may be lower. It lay 6.0 Å from the slab, and at -0.11 eV against the free molecule in rev-vdW-DF2. So no clear barrier over the gas was seen, but the potential may hide one further in. The layer moved by up to 0.5 Å in that relaxation, so a point further in may lie higher.", "in_rev-vdW-DF2": {"bonded": "Al to 2 Al and 1 Sc; Cl to 1 Sc", "bonded_on_the_clean_face": "Al to 2 Al and 1 Sc; Cl to 1 Sc", "bonds_to_the_slab_Å": {"Al1–Al(s)": [2.98, 3.15], "Al1–Sc(s)": [3.22], "Cl10–Sc(s)": [2.59]}, "own_bonds_Å": {"Al1–C2": 2.0, "Al1–C6": 1.99, "Al1–Cl10": 2.31}, "bader_charge_e": -0.5, "bader_charges_e": {"Al1": 1.79, "C2": -0.69, "C6": -0.68, "Cl10": -0.83}, "work_function_eV": {"the_layer_alone": 3.78, "with_it": 3.93}, "wavenumbers_cm-1": "65 87 90 111 132 149 175 195 202 233 270 306 543 563 613 634 671 714 1154 1172 1387 1394 1409 1413 2908 2918 2979 2987 3024 3035", "to_the_nearest_spectators_Å": ["H8–H(l) 2.36", "Cl10–H(l) 2.68", "Cl10–H(l) 2.70"], "structure_Å": "Al1 0.00 0.00 1.50; C2 -1.15 -1.52 2.11; H3 -2.22 -1.24 2.06; H4 -0.91 -1.70 3.18; H5 -1.04 -2.46 1.57; C6 0.19 1.25 3.04; H7 0.75 0.63 3.76; H8 0.77 2.17 2.89; H9 -0.76 1.51 3.52; Cl10 2.24 -0.54 1.36; Sc(s) 1.75 -0.40 -1.18; Al(s) -0.47 1.46 -1.06; Al(s) -1.01 -1.35 -1.16; H(l) 0.56 3.75 1.16; H(l) 1.21 -3.01 1.45; H(l) 4.25 -2.33 1.19"}, "notes": ["Some of the clean face's values are from a cell of another width."], "doubts": ["Some of these results are doubtful; see the notes after them."], "notes_on_the_results": {"doubts": ["Al(CH3)2Cl*, with the layer, moves an atom of the slab by about 1.41 Å, so it doesn't simply lie on the face as that was cut.", "In rev-vdW-DF2 2 of 5 starts of Al(CH3)2Cl* on the clean face didn't stay as they were. The lowest of those became Al(CH3)2* + Cl*, 0.12 eV below the given state, which may be short-lived."]}, "run_times": ["a search for a fragment's layers with the learned potential PET-MAD (229 atoms): 9,139 s on 16 vCPUs (AMD EPYC).", "anneals by molecular dynamics, and relaxations with a learned potential, and not DFT (177 atoms): 82 s on one shared H100.", "relaxations with a learned potential, and not DFT, 2 runs (177 to 187 atoms): 2 s each on one shared H100.", "rev-vdW-DF2 relaxation of a slab in our DFT code, 10 runs (177 to 187 atoms): 425 to 870 s each on 16 vCPUs (AMD EPYC, Intel Xeon).", "rev-vdW-DF2 single point on a slab in our DFT code, with a search for lower electronic states, 6 runs (177 to 187 atoms): 67 to 292 s each on 16 vCPUs (AMD EPYC, Intel Xeon).", "a search for a fragment's poses with the learned potential PET-MAD (122 atoms): 1,122 s on 16 vCPUs (AMD EPYC).", "a search for a fragment's poses among spectators with the learned potential PET-MAD (187 atoms): 5,010 s on 16 vCPUs (AMD EPYC).", "r²SCAN+rVV10 single point on a slab in our DFT code, with a search for lower electronic states, 4 runs (177 to 187 atoms): 145 to 528 s each on 16 vCPUs (AMD EPYC, Intel Xeon).", "optB88-vdW single point on a slab in our DFT code, with a search for lower electronic states, 4 runs (177 to 187 atoms): 46 to 233 s each on 16 vCPUs (AMD EPYC).", "RPBE single point on a slab in our DFT code, with a search for lower electronic states, 4 runs (177 to 187 atoms): 62 to 112 s each on 16 vCPUs (AMD EPYC, Intel Xeon).", "rev-vdW-DF2 force constants of an adsorbate by finite differences in our DFT code, 2 runs (187 atoms): 772 to 1,340 s each on 16 vCPUs (AMD EPYC, Intel Xeon).", "rev-vdW-DF2 relaxation with a molecule's height held in our DFT code, with the learned potential PET-MAD choosing the steps, 2 runs (187 atoms): 300 to 373 s each on 16 vCPUs (Intel Xeon)."]}